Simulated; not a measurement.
{"formula": "ZnSnAsP", "space_group": "I2_12_12_1", "property": "surface energy and band edges", "of": {"face": "(0 1 1)", "terminations": ["As, with Zn at 0.60 Å beneath it as cut", "Zn, with P at 0.60 Å beneath it as cut"]}, "method": {"name": "r²SCAN on a slab", "program": "dft"}, "notes": ["The cut breaks 5.4 Zn–P (2.38 Å), 2.7 Sn–As (2.60 Å) and 2.7 Zn–As (2.46 Å) bonds per nm², for the two new faces together.", "The slab's two sides differ, so its energy and stress are their means, and any pair of numbers is in the order of the terminations.", "The slab is bare and stoichiometric. A learned potential (PET-OMat) chose its cut.", "The values leave out spin–orbit coupling."], "caution": "Some of these results are doubtful; see the notes after them.", "structure": {"cell": {"a": 5.737, "b": 5.766, "c": 11.557}, "sites": [["Zn", "4c", 0, 0.25, 0.1164], ["Sn", "4c", 0, 0.25, 0.6236], ["As", "4a", 0.779, 0, 0.25], ["P", "4b", 0.25, 0.0169, 0]], "relaxed_in": "r²SCAN", "starting_structure": "a calculated one, made by putting other elements into a structure from the Materials Project or the Crystallography Open Database and relaxing it with the learned potential PET-OMat", "slab": {"atoms": 32, "thickness_A": 20.6, "surface_cell": {"a": 5.74, "b": 7.07, "gamma": 66.0}}}, "values": {"mean_surface_energy_J_per_m2": null, "ionisation_energy_eV": null, "electron_affinity_eV": null}, "ground_state": {"method": "r²SCAN", "program": "dft", "energy_above_hull_meV_per_atom": 5, "magnetic_order": "none"}, "notes_on_the_results": {"notes": ["As cut, the slab has an electric field inside, from a polar cut or from charge that passes between its sides, and it wasn't relaxed. Another termination of this face needn't have one. Such a field tilts a slab's levels, and makes its energy depend on its thickness. So its figures are unreliable, and none is given as a value.", "The remaining notes are on the crystal's structure and ground state.", "At its size, the gap in r²SCAN is typically 20 to 40% too narrow, by our tests, and can be under half the real one."], "on_the_method": {"known_error": "None applies, since it gives no value."}}, "run_times": {"this_property": ["The learned potential PET-OMat, first guess at the structure, which DFT may not use (8 atoms): 8 s on 4 vCPUs (Intel Xeon).", "The learned potential PET-OMat, screening and relaxations of candidate slabs, 4 runs (at most 128 atoms): from 44 s (1 face) to 5.2 min (14 faces) on 16 vCPUs, summing to 8.6 min.", "r²SCAN single point, 34 runs: from 14 s (24 atoms, 12 k-points, cell with vacuum) to 8.8 min (112 atoms, 24 k-points, cell with vacuum) on 16 vCPUs (AMD EPYC), summing to 57 min.", "r²SCAN single point, 7 runs: from 19 s (8 atoms, 140 k-points) to 91 s (16 atoms, 84 k-points) on 4 vCPUs (AMD EPYC), summing to 5.0 min.", "r²SCAN relaxation in a fixed cell, 11 runs (cell with vacuum): from 38 s (24 atoms, 16 k-points, 6 steps) to 2.6 min (64 atoms, 12 k-points, 8 steps) on 16 vCPUs (AMD EPYC), summing to 19 min.", "r²SCAN single point with band energies, 4 runs (64 atoms, cell with vacuum): from 1.9 min to 2.4 min (both of those: 12 k-points, bands at 17 k-points) on 16 vCPUs (AMD EPYC), summing to 8.6 min.", "r²SCAN single point with band energies, 2 runs (8 atoms, bands at 1 k-point): 9 s (75 k-points) and 10 s (5×5×5 k-mesh) on 4 vCPUs (AMD EPYC).", "HSE06 single point with band energies (8 atoms, 75 k-points, bands at 1 k-point): 19 s on 16 vCPUs (AMD EPYC).", "HSE06 single point, 4 runs (cell with vacuum): from 11 min (24 atoms, 12 k-points) to 76 min (48 atoms, 6 k-points) on 16 vCPUs (AMD EPYC), summing to 3.2 h.", "HSE06 single point (48 atoms, 6 k-points, cell with vacuum): 31 min on 32 vCPUs (AMD EPYC).", "Together these used 92 vCPU-hours.", "These runs were for 8 cuts of its faces together."]}}